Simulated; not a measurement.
{"formula": "Zr4W2C3P3", "space_group": "C2/c", "property": "electric field gradients and quadrupole couplings", "method": {"name": "r²SCAN", "program": "dft", "known_error": "In our tests on 74 crystals, 83 quadrupole couplings of various elements lay typically 10% from the measured ones, and within 25% four times in five, though small ones can be far off."}, "notes": ["The gradients are for atoms at rest. Vzz is the tensor's principal value of largest size. A coupling is the size of eQVzz/h, for the isotope's tabulated quadrupole moment Q (Stone, IAEA, INDC(NDS)-0833, 2021). A site's number counts its element's sites in the structure's order.", "Spin–orbit coupling is left out, which can move the gradients at and beside W. In our tests it moved some heavy elements' by next to nothing, and Bi's in Bi₂Se₃ by over half.", "We haven't compared a gradient at W with measurement, so the known error doesn't cover it."], "caution": "Some of these results are doubtful; see the notes after them.", "structure": {"cell": {"a": 10.044, "b": 5.815, "c": 12.353, "beta": 105.53}, "sites": [["Zr", "8f", 0.1192, 0.0784, 0.107], ["Zr", "8f", 0.212, 0.0859, 0.3929], ["W", "8f", 0.0602, 0.4124, 0.9131], ["C", "4c", 0.25, 0.25, 0], ["C", "8f", 0.0816, 0.2549, 0.5001], ["P", "4e", 0, 0.8802, 0.25], ["P", "8f", 0.1508, 0.4332, 0.2509]], "relaxed_in": "r²SCAN", "starting_structure": "a calculated one from the Open Quantum Materials Database"}, "values": {"sites": {"Zr1": {"Vzz_1e21_V_per_m2": -3.49, "asymmetry": 0.93, "Vzz_axis": "at 57° to its shortest bond (to C)", "isotope": "91Zr", "quadrupole_coupling_size_MHz": 14.9, "highest_NQR_line_MHz": 3.98}, "Zr2": {"Vzz_1e21_V_per_m2": -3.16, "asymmetry": 0.66, "Vzz_axis": "at 68° to its shortest bond (to C)", "isotope": "91Zr", "quadrupole_coupling_size_MHz": 13.4, "highest_NQR_line_MHz": 3.76}, "W": {"Vzz_1e21_V_per_m2": 5.14, "asymmetry": 0.43}, "C1": {"Vzz_1e21_V_per_m2": -0.63, "asymmetry": 0.78}, "C2": {"Vzz_1e21_V_per_m2": 0.5, "asymmetry": 0.49}, "P1": {"Vzz_1e21_V_per_m2": 3.56, "asymmetry": 0.63}, "P2": {"Vzz_1e21_V_per_m2": 3.61, "asymmetry": 0.68}}}, "ground_state": {"method": "r²SCAN", "program": "dft", "energy_above_hull_meV_per_atom": 95, "magnetic_order": "none"}, "notes_on_the_results": {"notes": ["At W, C1, C2, P1 and P2, a coarser mesh of k-points may change the gradient by up to a quarter, or by 0.04 × 10²¹ V/m² where it is small.", "Where the asymmetry is near 1, Vzz's sign and axis say little."]}, "run_times": {"this_property": ["r²SCAN single point with electric field gradients, 2 runs (24 atoms): 43 s (288 k-points) and 46 s (605 k-points) on 16 vCPUs (Intel Xeon)."]}}